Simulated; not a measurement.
{"formula": "Rb2LaNpO6", "space_group": "Fm-3m", "property": "electric field gradients and quadrupole couplings", "method": {"name": "r²SCAN", "program": "dft", "known_error": "In our tests on 74 crystals, 83 quadrupole couplings of various elements lay typically 10% from the measured ones, and within 25% four times in five, though small ones can be far off."}, "notes": ["The gradients are for atoms at rest. Vzz is the tensor's principal value of largest size. A coupling is the size of eQVzz/h, for the isotope's tabulated quadrupole moment Q (Stone, IAEA, INDC(NDS)-0833, 2021).", "Spin–orbit coupling is left out, which can move the gradients at and beside Np. In our tests it moved some heavy elements' by next to nothing, and Bi's in Bi₂Se₃ by over half.", "The remaining notes are on the crystal's structure and ground state.", "Where empty 5f levels set the gap, that in r²SCAN can be far narrower than a hybrid functional's, and we haven't tested it against measurement.", "With spin–orbit coupling a gap in r²SCAN is usually too narrow, so it needn't be nearer the real one than the gap without."], "values": {"sites": {"Rb": {"Vzz_1e21_V_per_m2": 0.0}, "La": {"Vzz_1e21_V_per_m2": 0.0}, "Np": {"Vzz_1e21_V_per_m2": 0.0}, "O": {"Vzz_1e21_V_per_m2": 3.1, "asymmetry": 0.0, "Vzz_axis": "along ⟨100⟩ (towards a neighbouring Np)", "isotope": "17O", "quadrupole_coupling_size_MHz": 1.92, "highest_NQR_line_MHz": 0.576}}}, "structure": {"cell": {"a": 8.846}, "sites": [["Rb", "8c", 0.25, 0.25, 0.25], ["La", "4a", 0, 0, 0], ["Np", "4b", 0.5, 0.5, 0.5], ["O", "24e", 0.2717, 0, 0]], "relaxed_in": "r²SCAN", "starting_structure": "a calculated one from the Alexandria database"}, "ground_state": {"method": "r²SCAN", "program": "dft", "energy_above_hull_meV_per_atom": 14, "magnetic_order": "none"}, "notes_on_the_results": {"notes": ["Among the atoms of O, Vzz lies along 3 different directions.", "By Löwdin's projections, O's p orbital along the axis of Vzz holds 1.50 electrons, and the two across it 1.66 each on average. These counts move charge from anions to cations, so they compare only between sites with like neighbours, and to about 0.03 electron. In our tests an imbalance of under 0.2 electron followed the gradient poorly."]}, "run_times": {"this_property": ["r²SCAN single point with electric field gradients (10 atoms, 6×6×6 k-mesh): 7 s on 4 vCPUs (Intel Xeon).", "r²SCAN single point (10 atoms, 6×6×6 k-mesh): 7 s on 4 vCPUs (Intel Xeon).", "Together these used 56 vCPU-seconds."]}}